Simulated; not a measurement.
{"formula": "Y2Co3Ru", "space_group": "P6_3/mmc", "property": "relaxed structure and formation energy", "method": {"name": "r²SCAN", "program": "dft", "known_error": "On magnetic metals in our tests, it missed measured formation enthalpies by 0.08 eV per atom and volumes by 2% on average. Its competing phases and elements may have used any of our builds. Put on one zero, their energies agreed within 0.13 meV per atom in nine of ten, but about one magnetic run in fifty ended in another state."}, "notes": ["A learned potential took the relaxation's first steps, and DFT finished it. No distortion of lower symmetry was looked for, except any that an order of spins or orbitals brings, so the crystal may be unstable against one.", "The hull is built from a list of measured and predicted phases of these elements, in the same method. Most of those were relaxed by a learned potential and then loosely by DFT, which in a few left the potential's cell as it was.", "In our tests the cohesive energies of 22 transition metals missed by 0.4 eV per atom on average, and a compound carries its elements' errors in proportion.", "The states at the Fermi level are averaged over about 0.1 eV.", "The formation energy is relative to hcp Y (ferromagnetic in r²SCAN, unlike the real metal; the moments lower that metal by about 40 meV per Y atom), ferromagnetic fcc Co (lower in r²SCAN than its usual form) and hcp Ru.", "r²SCAN puts the magnetic metals Cr, Fe and Co too low in energy beside many of their compounds, so one that has been made can seem unstable, most of all where that element is among its competing phases. In our tests, the formation energies of CoSb, Co₂P, Zr₂Co, HfCo₂, FeGe, FeSi and Cr₃Si lay about 0.1 to 0.2 eV per atom above measured ones, but those of Pt's alloys with Cr or Fe (CrPt₃, FePt, FePt₃ and Fe₃Pt) lay about as far below.", "r²SCAN can give a metal moments that are too large, or that the real one lacks, and can choose the wrong order."], "caution": "Some of these results are doubtful; see the notes after them.", "structure": {"cell": {"a": 4.969, "c": 9.021}, "sites": [["Y", "4f", "1/3", "2/3", 0.0696], ["Co", "6h", 0.8315, 0.663, 0.25], ["Ru", "2a", 0, 0, 0]], "relaxed_in": "r²SCAN", "before_relaxation": {"source": "a calculated one from the Alexandria database", "space_group": "P6_3/mmc", "cell": {"a": 5.086, "c": 8.464}, "sites": [["Y", "4f", "1/3", "2/3", 0.0661], ["Co", "6h", 0.8322, 0.6644, 0.25], ["Ru", "2a", 0, 0, 0]]}}, "values": {"formation_energy_eV_per_atom": -0.15, "energy_above_hull_meV_per_atom": 47, "cohesive_energy_eV_per_atom": 4.94, "band_gap_eV": 0.0, "states_at_fermi_level_per_eV_per_atom": 0.6, "unenhanced_sommerfeld_coefficient_mJ_per_K2_per_mol_of_atoms": 1.42, "density_g_per_cm3": 7.85, "volume_Å3_per_atom": 16.07, "magnetic_order": "antiferromagnetic", "kind_of_order_is_decided_in_this_method": true, "net_moment_μB_per_formula_unit": 0.0, "dimensions_of_bonding": 3, "is_polar": false, "nearest_neighbours_Å": {"Co–Co": 2.46, "Co–Ru": 2.68, "Y–Ru": 2.94}, "neighbours": {"Y": "3 Ru at 2.94 Å, 9 Co (6 at 2.97 and 3 at 3.21 Å) and 4 Y (3 at 3.13 and 1 at 3.26 Å)", "Co": "4 Co (2 at 2.46 and 2 at 2.51 Å), 2 Ru at 2.68 Å and 6 Y (4 at 2.97 and 2 at 3.21 Å) [icosahedron]", "Ru": "6 Co at 2.68 Å and 6 Y at 2.94 Å [icosahedron]"}, "lowest_mixture_of_other_formulas": [{"formula": "Y3Co8", "space_group": "Im-3m", "share_of_atoms": 0.688, "formation_energy_eV_per_atom": -0.14, "structure_is_by_analogy": true}, {"formula": "Y3Ru2", "space_group": "I4/mmm", "share_of_atoms": 0.156, "formation_energy_eV_per_atom": -0.331, "structure_is_by_analogy": true}, {"formula": "YRu2", "space_group": "P6_3/mmc", "share_of_atoms": 0.156, "formation_energy_eV_per_atom": -0.314, "structure_is_from": "the Materials Project"}], "energy_above_that_mixture_meV_per_atom": 47}, "notes_on_the_results": {"notes": ["Another structure of this formula, one from Alexandria in space group R-3m, lies 25 meV per atom below the crystal. That structure has a formation energy of −0.175 eV per atom and 16.2 Å³ per atom, and is listed with 6 atoms in its primitive cell. On its own mesh of k-points, that structure's gap is zero in r²SCAN."]}, "run_times": {"relaxation_and_ground_state": ["The learned potential PET-OMat, first guess at the structure, which DFT may not use (12 atoms): 7 s on 4 vCPUs (Intel Xeon).", "r²SCAN single point, 11 runs (12 atoms): from 13 s (196 k-points, light settings) to 86 s (196 k-points, spin-polarised, light settings) on 4 vCPUs (Intel Xeon), summing to 7.0 min.", "r²SCAN single point, 10 runs (spin-polarised): from 12 s (12 atoms, 600 k-points) to 36 s (24 atoms, 224 k-points) on 16 vCPUs (AMD EPYC), summing to 3.2 min.", "r²SCAN relaxation, 6 runs (spin-polarised): from 18 s (12 atoms, 320 k-points, 5 steps) to 65 s (12 atoms, 320 k-points, 8 steps) on 16 vCPUs (AMD EPYC), summing to 2.9 min.", "r²SCAN single point with band energies (12 atoms, 600 k-points, bands at 125 k-points, spin-polarised): 37 s on 16 vCPUs (AMD EPYC).", "Together these used 2.3 vCPU-hours."]}}